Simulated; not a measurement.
{"formula": "PbTe", "space_group": "Fm-3m", "property": "point defect", "of": {"defect": "Tl on Pb's site"}, "method": {"name": "DD-RSH-CAM supercell at one k-point, with the atoms relaxed from where r²SCAN+rVV10 left them after a search in PBEsol, and corrected for its size", "program": "VASP 6.6.1, with our DFT code for the band gap and the permittivities, our DFT code for the step to the valence-band top, and pydefect 0.10.1 for the correction", "known_error": "Four deep acceptors' levels were 0.4 to 1.2 eV deeper than measured; those tests had no relaxation in the hybrid. Any check of this hybrid's levels against measurement, here or in the notes, used r²SCAN's step from the supercell's highest filled level to the valence-band top. None was repeated with the hybrid's own step, which is used here. That step is calculated in our DFT code, and is taken to be the same in VASP."}, "notes": ["Spin–orbit coupling is left out, and could move a level in the 6p shell of Tl by half an eV or more, though hardly one in its 6s shell.", "Only the nearest neighbours are listed, so longer bonds may be left out.", "A shallow level's depth isn't the hybrid's own, since the model takes its mass and permittivity from the study in r²SCAN.", "The remaining notes are on the crystal's structure and ground state.", "The ground state's two gaps alone don't show whether spin–orbit coupling has inverted the bands.", "Without spin–orbit coupling, the gap in r²SCAN+rVV10 of a compound of Pb, Bi or Po can be far wider than the real one, as it is in PbTe and Bi₂Te₃.", "With spin–orbit coupling a gap in r²SCAN+rVV10 is usually too narrow, unless the bands are inverted, so it needn't be nearer the real one than the gap without."], "caution": "Some of these results are doubtful; see the notes after them.", "structure": {"cell": {"a": 6.492}, "sites": [["Pb", "4a", 0, 0, 0], ["Te", "4b", 0.5, 0.5, 0.5]], "relaxed_in": "r²SCAN+rVV10", "starting_structure": "a measured one from the Crystallography Open Database"}, "values": {"host_band_gap_eV": 0.93, "stable_charges": [0, -1], "further_charges_may_be_stable": true, "transition_levels": [{"charges": "0/-1", "above_valence_band_eV": 0.0, "below_conduction_band_eV": 0.93, "kind": "shallow acceptor"}]}, "ground_state": {"method": "r²SCAN+rVV10", "program": "our DFT code", "energy_above_hull_meV_per_atom": 0, "magnetic_order": "none"}, "notes_on_the_results": {"notes": ["Charges from +1 to −1 were calculated, in a supercell of 54 atoms whose images lie 13.8 Å apart. There, at one mean-value k-point, away from Γ, VASP relaxed six defect structures with PBEsol, and then, with r²SCAN+rVV10, the best at each charge that the defect held. A relaxation stops, often at its first step in the second functional, once it is predicted to gain under 4 meV more in the first or 8 meV in the second, and that gain is counted. One that runs out of steps may have up to 50 meV left. The size correction (after Kumagai and Oba) uses a static permittivity of over 200.", "VASP then relaxed the perfect cell and four of the defect's structures in DD-RSH-CAM, on the same lattice but without dispersion forces. The perfect cell's atoms hardly moved. The valence-band top is the perfect cell's highest level, moved by DD-RSH-CAM's own step from its k-point to the true top, and the gap of 0.9 eV is DD-RSH-CAM's by our DFT code. These values leave out spin–orbit coupling, which narrows the ground state's gap by 0.93 eV. The step from the perfect cell's highest filled level to the valence-band top is 0.34 eV, by two DD-RSH-CAM runs in our DFT code on r²SCAN+rVV10's structures: the perfect supercell at its one k-point, and the crystal's own cell on a k-mesh. Having only one k-point shifts that level, usually downwards through the exact exchange, and counting the step from it cancels that error. DD-RSH-CAM's share of exact exchange falls from 100% at short range to 4% at long range, which is the inverse of the crystal's electronic permittivity, and is half way between at 0.4 Å.", "With r²SCAN+rVV10, VASP also ran the states that are stable or nearly so in a larger supercell, of 128 atoms whose images lie 18.4 Å apart, but at a charge of 0, a carrier that was held in the first cell didn't stay localised there. So they all keep the first cell's energies, of which that state's is less sure than usual.", "As the Fermi level rises through the gap, the defect's charge goes from 0 to −1. (0/−1) is shallow: no deeper state of its hole was found, and a hydrogen-like model with a calculated band mass of 0.15 free-electron masses binds it by under 0.01 eV. No positive state was found to be stable in the gap (but no starting structure put a second hole into the first one's distortion).", "Counting from the valence-band top, the study from r²SCAN+rVV10's energies, in HSE06's gap of 1.1 eV, has (0/−1) at 0.04 eV. That puts (0/−1) 1.11 eV below HSE06's conduction-band bottom. That study's energy at a charge of 0 isn't plain r²SCAN's, whose self-interaction tends to spread a carrier. The trapped hole's energy is taken from its orbital, as calculated in the same structure without that carrier. Not all of that study's levels are settled.", "At a charge of −1, it has 6 Te at 3.34 Å, where Pb had 6 Te at 3.25 Å.", "The defect's own relaxation in DD-RSH-CAM gained 0.01 eV at +1, 0.00 eV at 0 and 0.00 eV at −1."]}, "run_times": {"this_property": ["Our DFT code, r²SCAN DFPT permittivity and Born charges with their ground state (2 atoms, 7×7×7 k-mesh, 11×11×11 k-mesh for the density and further k-points of its own for the field's response): 60 s on 4 vCPUs (Intel Xeon).", "Our DFT code, RPA@r²SCAN dielectric matrix at one q-point with its ground state (2 atoms, 2×2×2 k-mesh, 614 empty bands, 150 eV screening cutoff): 5 s on 4 vCPUs (AMD EPYC).", "Our DFT code, DD-RSH-CAM single point (2 atoms, 6×6×6 k-mesh): 9 s on 16 vCPUs (AMD EPYC).", "Our DFT code, DD-RSH-CAM's screened stand-in single point with band energies (2 atoms, 6×6×6 k-mesh, bands at 1 k-point): 13 s on 16 vCPUs (AMD EPYC).", "Our DFT code, r²SCAN single point, 2 runs (2 atoms): 3 s (8×8×8 k-mesh) and 6 s (5×5×5 k-mesh) on 4 vCPUs (Intel Xeon).", "Our DFT code, r²SCAN single point with band energies, 3 runs (2 atoms): from 3 s (5×5×5 k-mesh, bands at 47 k-points) to 5 s (5×5×5 k-mesh, bands at 13 k-points) on 4 vCPUs, summing to 12 s.", "Our DFT code, HSE06 single point with band energies (2 atoms, 6×6×6 k-mesh, bands at 1 k-point): 8 s on 16 vCPUs (AMD EPYC).", "Our DFT code, r²SCAN DFPT Γ-point phonons, permittivity and Born charges with their ground state (2 atoms, 7×7×7 k-mesh, 11×11×11 k-mesh for the density and further k-points of its own for the field's response): 38 s on 4 vCPUs (AMD EPYC).", "Our DFT code, r²SCAN DFPT Γ-point phonons with their ground state (2 atoms, 11×11×11 k-mesh): 12 s on 4 vCPUs (AMD EPYC).", "pydefect, finite-size charge corrections, 13 runs: 2 s each on 4 vCPUs, summing to 26 s.", "Our DFT code, DD-RSH-CAM single point of the perfect supercell for the step to the valence-band top (54 atoms, 1 k-point): 37 s on 16 vCPUs (Intel Xeon).", "Our DFT code, DD-RSH-CAM single point with band edges for the step to the valence-band top (2 atoms, 392 k-points): 11 s on 16 vCPUs (Intel Xeon).", "Its runs, timed or not, include those on the perfect crystal, and the semilocal search for the defect's structures."]}}